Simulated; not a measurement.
{"formula": "Ba2InGaO5", "space_group": "Imma", "property": "point defect", "of": {"defect": "Ga vacancy"}, "method": {"name": "HSE06 supercell at one k-point, with the atoms held where r²SCAN left them after a search in PBEsol, and corrected for its size", "program": "VASP 6.6.1, with our DFT code for the band gap and the permittivities, and pydefect 0.10.1 for the correction", "known_error": "This sort of defect wasn't checked systematically, but donors' levels deeper than 0.1 eV were 0.3 eV from measured ones on average, and anion vacancies' 0.5 eV; it binds localised holes less deeply than our study in r²SCAN, by up to 2 eV in the widest gaps."}, "notes": ["Charges from +3 to −3 were calculated, in a supercell of 90 atoms whose images lie 12.2 Å apart. There, at one mean-value k-point, away from Γ, VASP relaxed 38 defect structures with PBEsol, and then, with r²SCAN, the best at each charge that the defect held. A relaxation stops, often at its first step in the second functional, once it is predicted to gain under 4 meV more in the first or 8 meV in the second, and that gain is counted. One that runs out of steps may have up to 50 meV left. The size correction (after Kumagai and Oba) uses a static permittivity of 14.2 to 20.0 by axis.", "The remaining notes are on the crystal's structure and ground state.", "The gap of an oxide of Zn, Cd, In or tetravalent Sn in r²SCAN is often half the real one."], "caution": "Some of these results are doubtful; see the notes after them.", "values": {"stable_charges": null, "transition_levels": null}, "structure": {"cell": {"a": 5.939, "b": 15.535, "c": 6.136}, "sites": [["Ba", "8h", 0, 0.1191, 0.5057], ["In", "4a", 0, 0, 0], ["Ga", "4e", 0, 0.25, 0.0651], ["O", "4c", 0.25, 0.25, 0.25], ["O", "8g", 0.25, 0.0113, 0.25], ["O", "8h", 0, 0.1459, 0.9296]], "relaxed_in": "r²SCAN", "starting_structure": "a calculated one from the Materials Project"}, "ground_state": {"method": "r²SCAN", "program": "our DFT code", "energy_above_hull_meV_per_atom": 0, "magnetic_order": "none"}, "notes_on_the_results": {"notes": ["VASP then ran HSE06 on seven of the defect's structures and on the perfect cell, with the atoms held. Those are the states that were stable in r²SCAN or might become so, and the hybrid hasn't tested any other charge. The valence-band top is the perfect cell's highest level, moved by r²SCAN's step from its k-point to the true top, and the gap of 2.9 eV is HSE06's by our DFT code.", "Its levels in HSE06 aren't settled, since not every run finished soundly.", "Counting from the valence-band top, the study from r²SCAN's energies, in the same gap, has (+1/0) at 0.41 eV; (0/−2) at 1.35 eV; (−2/−3) at 1.55 eV. That study's energy at a charge of −2 isn't plain r²SCAN's, whose self-interaction tends to spread a carrier. The trapped hole's energy is taken from its orbital, as calculated in the same structure without that carrier. Not all of that study's levels are settled.", "These further numbers aren't settled. By HSE06's own states, at +2, +1, 0, −1, −2 and −3, (+2/+1) lies 0.02 eV above the valence-band top, (+1/0) lies 0.18 eV above the valence-band top, the metastable (−2/−3) lies 1.22 eV above the valence-band top and (0/−3) lies 1.41 eV below the conduction-band bottom.", "The remaining notes are on the crystal's structure and ground state.", "The crystal's relaxation began in space group Ima2 with 18 atoms in the primitive cell, and ended within 0.03 Å of the higher symmetry of space group Imma."]}, "run_times": {"this_property": ["Our DFT code, r²SCAN single point, 2 runs (18 atoms): 20 s (32 k-points) and 43 s (144 k-points) on 4 vCPUs (AMD EPYC).", "Our DFT code, HSE06 single point (18 atoms, 32 k-points): 62 s on 16 vCPUs (AMD EPYC).", "Our DFT code, r²SCAN single point with band energies (18 atoms, 64 k-points, bands at 4 k-points): 27 s on 4 vCPUs (AMD EPYC).", "Our DFT code, r²SCAN DFPT Γ-point phonons, permittivity and Born charges with their ground state (18 atoms, 64 k-points, further k-points of its own for the field's response): 2.1 min on 16 vCPUs (Intel Xeon).", "pydefect, finite-size charge corrections, 53 runs: 2 to 4 s each on 4 vCPUs, summing to 2.1 min.", "Its runs, timed or not, include those on the perfect crystal, and the semilocal search for the defect's structures."]}}